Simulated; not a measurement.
{"material": "amorphous Ti₀.₈Zr₀.₂O₂ on Si₃Ge", "family": "amorphous insulators on silicon, germanium and other cubic channels", "design": {"channel": "Si3Ge", "host": "Ti", "guest": "Zr", "share": 0.2, "nitrogen": 0}, "what": "one periodic stack of amorphous Ti₀.₈Zr₀.₂O₂ and Si₃Ge(001), with two interfaces", "formula": "Ti32Zr8Ge24O96Si64", "method": "A stack is periodic, with two abrupt interfaces on Si₃Ge(001), and has no native oxide, interlayer, hydrogen or fixed charge. The insulator has just enough extra anions to take the electrons of the faces' cut bonds. The channel is an unstrained, ordered cell of eight atoms, and not a random alloy. The insulator was melted and quenched between the faces by the learned potential PET-MAD, with every mass set to 25 u, under restraints that keep the channel whole, its back bonds free of anions, the anions apart and the film unpolarised. Then r²SCAN relaxed it for up to about eight steps at one k-point, with the channel's inner planes held, and lined up the two sides by the potentials at their atoms. The insulator's edges are medians over 6 cells of the glass alone, which PET-MAD quenched and r²SCAN relaxed. They are from PBE0 with 1/ε∞ of exact exchange, in one snapshot of PET-MAD's zero-point and 300 K vibrations. The channel's edges are HSE06's at r²SCAN's lattice, with the valence edge raised as spin–orbit coupling raises r²SCAN's. The code is our DFT code, but for the channel's lattice and spin–orbit shift and the glass's ε∞, which are VASP's.", "check_against_measurements": {"summary": "This method failed its check, against internal photoemission from one group on 12 channels and photoemission from seven groups on silicon. Between channels, a change in the insulator's conduction edge over the channel's valence edge was 0.68 eV off (root mean square), where 0.5 was allowed and predicting no change gives 0.70. A change of insulator was 0.69 eV off for electrons, against 0.64, and 0.87 for holes, against 0.92. Without silica, both were about twice as far off as predicting no change. Against internal photoemission, the conduction edges of insulators other than silica lay 0.5 eV too low on silicon, on average, and 0.5 eV too high on germanium. Barriers for holes were 0.7 eV too high on average, and Al₂O₃'s and HfO₂'s on silicon 0.9 to 2.3 eV too high. Nine of the alloy channels weren't compared, SiGe among them. The channel's gap, which the barrier for electrons subtracts, is unchecked, as are the density, the permittivity and the bonds.", "properties": {}}, "caveats": ["The potential feels no long-range field, and it sets where the ions near the interface end up, and so the interface's dipole. Melting eight pairs again in r²SCAN moved their mean barriers by up to 0.7 eV, and the standard errors leave that out.", "A stack has a gap if r²SCAN gives it over 0.3 eV at its one k-point. The others are averaged in, and the mean is unsound if they are the majority.", "By our own rule, a cell is partly crystallised if its cations' strongest Bragg peak is over half a perfect crystal's. Glassy ones have 0.15 to 0.4 of it, and some lie between.", "The hybrid's gaps of these glasses can miss those of real films by about 2 eV either way. Silica's is 9.9 eV against a measured 8.9 (Afanas'ev and Stesmans, 2000)."], "against_photoemission": "This very pair wasn't compared. In the check's TiO₂ on Si, the barrier for holes is 1.13 eV above one group's measured value. This design may miss by another amount.", "this_stack": {"electron_barrier_ev": 0.407, "hole_barrier_ev": 3.457, "r2scan_gap_at_one_k_point_ev": 0.349}, "mean_of_all_stacks": {"electron_barrier_ev": 0.273, "hole_barrier_ev": 3.592, "percent_with_a_gap": 50.0}, "partly_crystallised": false, "strongest_bragg_peak_of_the_cations": 0.168, "mean_atom_of_the_channel_faces": {"bonds_to_insulator_anions": 2.0, "bonds_to_insulator_cations": 0.0, "bonds_along_the_face": 0.0, "share_with_under_four_bonds": 0.0}, "largest_force_left_ev_angstrom": 0.085, "quench_ps": 13.8, "structure_from_learned_potential": {"lattice_angstrom": [[10.99, 0.0, 0.0], [0.0, 10.99, 0.0], [0.0, 0.0, 31.363]], "sites_fractional": [["Si", 0.0044, 0.9524, 0.4474], ["Si", 0.2731, 0.267, 0.4379], ["Si", 0.9669, 0.4942, 0.4436], ["Si", 0.2833, 0.7619, 0.4375], ["Si", 0.4841, 0.9749, 0.4481], ["Si", 0.7727, 0.2736, 0.4412], ["Si", 0.4833, 0.4642, 0.437], ["Si", 0.7775, 0.7664, 0.4393], ["Ge", 0.122, 0.3823, 0.4004], ["Si", 0.3798, 0.1194, 0.3951], ["Ge", 0.1331, 0.8629, 0.3949], ["Si", 0.3872, 0.6195, 0.3958], ["Ge", 0.6267, 0.3615, 0.3929], ["Si", 0.8925, 0.1209, 0.4047], ["Ge", 0.6251, 0.8753, 0.398], ["Si", 0.8736, 0.6248, 0.3939], ["Si", 0.0012, 0.2499, 0.3546], ["Ge", 0.2499, 0.0015, 0.3507], ["Si", 0.9998, 0.7473, 0.3505], ["Ge", 0.2492, 0.5025, 0.3522], ["Si", 0.4964, 0.243, 0.3496], ["Ge", 0.7569, 0.006, 0.3547], ["Si", 0.5037, 0.7498, 0.3515], ["Ge", 0.7471, 0.4996, 0.3501], ["Si", 0.1236, 0.1264, 0.3066], ["Si", 0.3764, 0.3736, 0.3066], ["Si", 0.1236, 0.6264, 0.3066], ["Si", 0.3764, 0.8736, 0.3066], ["Si", 0.6236, 0.1264, 0.3066], ["Si", 0.8764, 0.3736, 0.3066], ["Si", 0.6236, 0.6264, 0.3066], ["Si", 0.8764, 0.8736, 0.3066], ["Si", 0.9986, 0.0014, 0.2638], ["Si", 0.2514, 0.2486, 0.2638], ["Si", 0.9986, 0.5014, 0.2638], ["Si", 0.2514, 0.7486, 0.2638], ["Si", 0.4986, 0.0014, 0.2638], ["Si", 0.7514, 0.2486, 0.2638], ["Si", 0.4986, 0.5014, 0.2638], ["Si", 0.7514, 0.7486, 0.2638], ["Ge", 0.1236, 0.3736, 0.22], ["Si", 0.3764, 0.1264, 0.22], ["Ge", 0.1236, 0.8736, 0.22], ["Si", 0.3764, 0.6264, 0.22], ["Ge", 0.6236, 0.3736, 0.22], ["Si", 0.8764, 0.1264, 0.22], ["Ge", 0.6236, 0.8736, 0.22], ["Si", 0.8764, 0.6264, 0.22], ["Si", 0.9986, 0.2486, 0.1752], ["Ge", 0.2514, 0.0014, 0.1752], ["Si", 0.9986, 0.7486, 0.1752], ["Ge", 0.2514, 0.5014, 0.1752], ["Si", 0.4986, 0.2486, 0.1752], ["Ge", 0.7514, 0.0014, 0.1752], ["Si", 0.4986, 0.7486, 0.1752], ["Ge", 0.7514, 0.5014, 0.1752], ["Si", 0.1236, 0.1264, 0.1314], ["Si", 0.3764, 0.3736, 0.1314], ["Si", 0.1236, 0.6264, 0.1314], ["Si", 0.3764, 0.8736, 0.1314], ["Si", 0.6236, 0.1264, 0.1314], ["Si", 0.8764, 0.3736, 0.1314], ["Si", 0.6236, 0.6264, 0.1314], ["Si", 0.8764, 0.8736, 0.1314], ["Si", 0.0038, 0.9941, 0.0896], ["Si", 0.2454, 0.2519, 0.0873], ["Si", 0.9946, 0.5032, 0.0869], ["Si", 0.2507, 0.7485, 0.09], ["Si", 0.4971, 0.0032, 0.088], ["Si", 0.7481, 0.2515, 0.089], ["Si", 0.507, 0.4931, 0.0898], ["Si", 0.7476, 0.7495, 0.0859], ["Ge", 0.1003, 0.3629, 0.0422], ["Si", 0.379, 0.1318, 0.0447], ["Ge", 0.1192, 0.857, 0.0439], ["Si", 0.38, 0.6226, 0.0522], ["Ge", 0.6212, 0.3631, 0.0411], ["Si", 0.873, 0.1217, 0.0514], ["Ge", 0.6037, 0.867, 0.0424], ["Si", 0.8772, 0.627, 0.0404], ["Si", 0.0019, 0.2006, 0.9995], ["Ge", 0.2395, 0.0063, 0.0065], ["Si", 0.9686, 0.7758, 0.9945], ["Ge", 0.2545, 0.4911, 0.0118], ["Si", 0.4644, 0.2758, 0.9962], ["Ge", 0.753, 0.9921, 0.0073], ["Si", 0.5069, 0.7091, 0.0002], ["Ge", 0.7349, 0.5084, 0.9964], ["O", 0.3918, 0.6813, 0.6809], ["O", 0.1053, 0.3586, 0.562], ["O", 0.222, 0.3538, 0.8158], ["O", 0.4346, 0.7148, 0.9559], ["Ti", 0.796, 0.828, 0.7511], ["Ti", 0.1796, 0.0532, 0.9114], ["Ti", 0.1883, 0.3201, 0.8781], ["Ti", 0.7452, 0.7585, 0.6293], ["O", 0.479, 0.0088, 0.639], ["O", 0.5744, 0.9195, 0.4921], ["O", 0.752, 0.4855, 0.673], ["Ti", 0.3056, 0.8141, 0.8498], ["O", 0.5647, 0.3725, 0.5622], ["O", 0.3517, 0.4463, 0.5933], ["O", 0.8265, 0.2513, 0.6986], ["O", 0.9709, 0.5738, 0.4883], ["Ti", 0.7001, 0.861, 0.5274], ["Ti", 0.9242, 0.2069, 0.8276], ["O", 0.4965, 0.2624, 0.7961], ["O", 0.0263, 0.887, 0.8383], ["O", 0.9645, 0.6837, 0.8568], ["O", 0.9758, 0.3648, 0.8016], ["O", 0.7259, 0.1519, 0.6361], ["O", 0.2276, 0.7116, 0.4825], ["O", 0.508, 0.5069, 0.9115], ["Zr", 0.4425, 0.2902, 0.6009], ["O", 0.9316, 0.1967, 0.9548], ["O", 0.5959, 0.5573, 0.8278], ["O", 0.2365, 0.9666, 0.8634], ["O", 0.8046, 0.4794, 0.853], ["Ti", 0.348, 0.5944, 0.9248], ["O", 0.3761, 0.369, 0.4522], ["O", 0.263, 0.5562, 0.753], ["O", 0.1265, 0.5434, 0.6409], ["O", 0.025, 0.9887, 0.9174], ["O", 0.0663, 0.5725, 0.8], ["O", 0.8794, 0.8729, 0.4461], ["O", 0.2023, 0.2241, 0.4815], ["O", 0.5547, 0.1433, 0.5764], ["O", 0.5574, 0.4997, 0.4804], ["O", 0.8831, 0.6897, 0.6559], ["O", 0.5099, 0.1614, 0.7192], ["Ti", 0.3357, 0.2329, 0.7987], ["O", 0.7136, 0.7275, 0.7137], ["O", 0.7638, 0.4744, 0.755], ["O", 0.5951, 0.7117, 0.6414], ["O", 0.2764, 0.698, 0.8888], ["Ti", 0.4501, 0.3099, 0.7001], ["O", 0.7011, 0.8099, 0.7987], ["O", 0.7726, 0.4895, 0.5363], ["O", 0.2184, 0.7595, 0.8068], ["O", 0.9234, 0.7271, 0.7581], ["O", 0.871, 0.3824, 0.4525], ["Zr", 0.859, 0.0631, 0.67], ["O", 0.8731, 0.8876, 0.9938], ["O", 0.2553, 0.0896, 0.7916], ["O", 0.2721, 0.9792, 0.9517], ["Ti", 0.6461, 0.3996, 0.5158], ["O", 0.2601, 0.0345, 0.7043], ["O", 0.3127, 0.9267, 0.5474], ["O", 0.0844, 0.1648, 0.8517], ["O", 0.3506, 0.2156, 0.6608], ["O", 0.1138, 0.2984, 0.6477], ["Ti", 0.9624, 0.83, 0.8942], ["O", 0.1089, 0.8163, 0.6697], ["O", 0.4666, 0.7957, 0.8368], ["O", 0.0544, 0.4216, 0.8818], ["Zr", 0.1903, 0.811, 0.5333], ["Ti", 0.747, 0.3271, 0.652], ["Ti", 0.0499, 0.7472, 0.8021], ["O", 0.9331, 0.0063, 0.6137], ["Ti", 0.6219, 0.0286, 0.6141], ["O", 0.5067, 0.6785, 0.7511], ["O", 0.3694, 0.3873, 0.9937], ["O", 0.0021, 0.7459, 0.9457], ["Ti", 0.8699, 0.6128, 0.5343], ["O", 0.9681, 0.49, 0.722], ["O", 0.9619, 0.0915, 0.7911], ["Zr", 0.6301, 0.3841, 0.7964], ["O", 0.9698, 0.5737, 0.5801], ["O", 0.8321, 0.9658, 0.7226], ["O", 0.3727, 0.8746, 0.452], ["O", 0.2892, 0.2925, 0.7379], ["O", 0.329, 0.1846, 0.5609], ["O", 0.3591, 0.2321, 0.8627], ["O", 0.0631, 0.9326, 0.4954], ["O", 0.5136, 0.431, 0.7411], ["Ti", 0.1777, 0.2228, 0.5386], ["Ti", 0.9661, 0.5127, 0.8454], ["O", 0.7556, 0.7269, 0.4905], ["O", 0.8331, 0.1561, 0.8729], ["Ti", 0.8344, 0.58, 0.7092], ["Ti", 0.4245, 0.0484, 0.6919], ["Ti", 0.5713, 0.7094, 0.8052], ["O", 0.0425, 0.0808, 0.6882], ["O", 0.8238, 0.8996, 0.8993], ["Ti", 0.8772, 0.3452, 0.7477], ["O", 0.1904, 0.2152, 0.9229], ["Ti", 0.1675, 0.2145, 0.6926], ["Ti", 0.9651, 0.9834, 0.5592], ["O", 0.6055, 0.3406, 0.8671], ["O", 0.8779, 0.351, 0.6166], ["Zr", 0.3059, 0.5758, 0.6304], ["O", 0.3052, 0.4279, 0.9], ["O", 0.8141, 0.9752, 0.5325], ["O", 0.2257, 0.7052, 0.5892], ["O", 0.4484, 0.0928, 0.4795], ["Ti", 0.11, 0.0267, 0.8122], ["O", 0.0285, 0.8227, 0.5684], ["O", 0.3601, 0.4562, 0.6794], ["O", 0.5923, 0.9117, 0.5713], ["Ti", 0.452, 0.3314, 0.8973], ["Ti", 0.3996, 0.5556, 0.7259], ["Zr", 0.4569, 0.03, 0.5381], ["O", 0.1186, 0.1128, 0.9982], ["Ti", 0.6681, 0.4831, 0.8894], ["Ti", 0.1219, 0.9399, 0.7068], ["O", 0.094, 0.9048, 0.7619], ["Ti", 0.5393, 0.7592, 0.6966], ["O", 0.7467, 0.4767, 0.9406], ["O", 0.5651, 0.3264, 0.6527], ["O", 0.7756, 0.742, 0.5712], ["Zr", 0.0483, 0.7078, 0.6212], ["O", 0.0591, 0.2819, 0.7315], ["O", 0.2299, 0.5723, 0.964], ["O", 0.7767, 0.2663, 0.7895], ["Ti", 0.8585, 0.0689, 0.9206], ["O", 0.734, 0.9196, 0.6451], ["O", 0.6975, 0.2612, 0.4864], ["O", 0.5006, 0.9071, 0.713], ["O", 0.4925, 0.2474, 0.9463], ["O", 0.7276, 0.059, 0.9568], ["O", 0.6294, 0.6316, 0.9939], ["Ti", 0.0344, 0.4082, 0.6102], ["O", 0.0685, 0.1106, 0.5525], ["Zr", 0.1371, 0.426, 0.7641]]}, "structure_after_r2scan": {"lattice_angstrom": [[10.99, 0.0, 0.0], [0.0, 10.99, 0.0], [0.0, 0.0, 31.363]], "sites_fractional": [["Si", 0.0056, 0.9559, 0.4465], ["Si", 0.2722, 0.2745, 0.4359], ["Si", 0.9714, 0.4969, 0.44], ["Si", 0.2867, 0.7657, 0.4352], ["Si", 0.4664, 0.9941, 0.4315], ["Si", 0.7792, 0.2747, 0.4394], ["Si", 0.4903, 0.464, 0.4376], ["Si", 0.7822, 0.7691, 0.4397], ["Ge", 0.1232, 0.3865, 0.3987], ["Si", 0.3655, 0.1315, 0.3892], ["Ge", 0.1307, 0.8612, 0.3945], ["Si", 0.3941, 0.6211, 0.3966], ["Ge", 0.6296, 0.3613, 0.3928], ["Si", 0.8969, 0.1221, 0.4044], ["Ge", 0.6263, 0.8767, 0.3993], ["Si", 0.8739, 0.6286, 0.3932], ["Si", 0.0022, 0.251, 0.3537], ["Ge", 0.2444, 0.9982, 0.3485], ["Si", 0.9995, 0.7477, 0.3493], ["Ge", 0.2546, 0.5062, 0.3518], ["Si", 0.499, 0.2472, 0.3481], ["Ge", 0.7592, 0.0061, 0.3546], ["Si", 0.5065, 0.7515, 0.3513], ["Ge", 0.7483, 0.5009, 0.3496], ["Si", 0.1236, 0.1264, 0.3066], ["Si", 0.3764, 0.3736, 0.3066], ["Si", 0.1236, 0.6264, 0.3066], ["Si", 0.3764, 0.8736, 0.3066], ["Si", 0.6236, 0.1264, 0.3066], ["Si", 0.8764, 0.3736, 0.3066], ["Si", 0.6236, 0.6264, 0.3066], ["Si", 0.8764, 0.8736, 0.3066], ["Si", 0.9986, 0.0014, 0.2638], ["Si", 0.2514, 0.2486, 0.2638], ["Si", 0.9986, 0.5014, 0.2638], ["Si", 0.2514, 0.7486, 0.2638], ["Si", 0.4986, 0.0014, 0.2638], ["Si", 0.7514, 0.2486, 0.2638], ["Si", 0.4986, 0.5014, 0.2638], ["Si", 0.7514, 0.7486, 0.2638], ["Ge", 0.1236, 0.3736, 0.22], ["Si", 0.3764, 0.1264, 0.22], ["Ge", 0.1236, 0.8736, 0.22], ["Si", 0.3764, 0.6264, 0.22], ["Ge", 0.6236, 0.3736, 0.22], ["Si", 0.8764, 0.1264, 0.22], ["Ge", 0.6236, 0.8736, 0.22], ["Si", 0.8764, 0.6264, 0.22], ["Si", 0.9986, 0.2486, 0.1752], ["Ge", 0.2514, 0.0014, 0.1752], ["Si", 0.9986, 0.7486, 0.1752], ["Ge", 0.2514, 0.5014, 0.1752], ["Si", 0.4986, 0.2486, 0.1752], ["Ge", 0.7514, 0.0014, 0.1752], ["Si", 0.4986, 0.7486, 0.1752], ["Ge", 0.7514, 0.5014, 0.1752], ["Si", 0.1236, 0.1264, 0.1314], ["Si", 0.3764, 0.3736, 0.1314], ["Si", 0.1236, 0.6264, 0.1314], ["Si", 0.3764, 0.8736, 0.1314], ["Si", 0.6236, 0.1264, 0.1314], ["Si", 0.8764, 0.3736, 0.1314], ["Si", 0.6236, 0.6264, 0.1314], ["Si", 0.8764, 0.8736, 0.1314], ["Si", 0.0043, 0.994, 0.0895], ["Si", 0.2452, 0.2528, 0.0872], ["Si", 0.9954, 0.5019, 0.0861], ["Si", 0.2505, 0.7491, 0.0898], ["Si", 0.4961, 0.0051, 0.0878], ["Si", 0.7497, 0.2512, 0.0884], ["Si", 0.5071, 0.4929, 0.0896], ["Si", 0.7472, 0.7501, 0.0858], ["Ge", 0.1037, 0.3635, 0.0403], ["Si", 0.3794, 0.1367, 0.0436], ["Ge", 0.1201, 0.8588, 0.0426], ["Si", 0.3817, 0.624, 0.0521], ["Ge", 0.6229, 0.3651, 0.0397], ["Si", 0.8775, 0.1229, 0.0503], ["Ge", 0.605, 0.871, 0.042], ["Si", 0.8782, 0.6294, 0.0397], ["Si", 0.0052, 0.2018, 0.9979], ["Ge", 0.2402, 0.0102, 0.0074], ["Si", 0.9675, 0.7792, 0.9941], ["Ge", 0.258, 0.4935, 0.0116], ["Si", 0.4651, 0.2819, 0.9951], ["Ge", 0.7553, 0.9948, 0.0074], ["Si", 0.5079, 0.7135, 0.0009], ["Ge", 0.7328, 0.5157, 0.9968], ["O", 0.4005, 0.687, 0.6748], ["O", 0.1208, 0.3607, 0.5613], ["O", 0.2218, 0.372, 0.815], ["O", 0.4315, 0.7253, 0.9572], ["Ti", 0.7944, 0.8445, 0.7503], ["Ti", 0.1777, 0.0631, 0.918], ["Ti", 0.1876, 0.3361, 0.8768], ["Ti", 0.7594, 0.7711, 0.6274], ["O", 0.4994, 0.083, 0.6308], ["O", 0.6025, 0.8998, 0.4958], ["O", 0.7595, 0.5009, 0.6697], ["Ti", 0.3011, 0.8328, 0.853], ["O", 0.5962, 0.3694, 0.5682], ["O", 0.3719, 0.4329, 0.5937], ["O", 0.8308, 0.2684, 0.6965], ["O", 0.9867, 0.5711, 0.4857], ["Ti", 0.7216, 0.8571, 0.5301], ["Ti", 0.9173, 0.2197, 0.8263], ["O", 0.496, 0.2883, 0.7938], ["O", 0.0251, 0.9015, 0.8383], ["O", 0.9609, 0.698, 0.8557], ["O", 0.9728, 0.3808, 0.8003], ["O", 0.7432, 0.169, 0.6309], ["O", 0.2361, 0.7188, 0.4815], ["O", 0.5075, 0.5222, 0.911], ["Zr", 0.4667, 0.2741, 0.5994], ["O", 0.932, 0.2071, 0.9534], ["O", 0.5884, 0.5794, 0.824], ["O", 0.2294, 0.9866, 0.8663], ["O", 0.7963, 0.4948, 0.8497], ["Ti", 0.3449, 0.6081, 0.9259], ["O", 0.3788, 0.3712, 0.4499], ["O", 0.2572, 0.576, 0.7485], ["O", 0.1417, 0.5479, 0.6387], ["O", 0.0202, 0.9996, 0.9167], ["O", 0.0641, 0.5882, 0.7998], ["O", 0.8762, 0.8825, 0.4465], ["O", 0.211, 0.2246, 0.48], ["O", 0.5887, 0.1388, 0.562], ["O", 0.5608, 0.4898, 0.483], ["O", 0.8947, 0.7007, 0.6549], ["O", 0.5068, 0.1734, 0.7197], ["Ti", 0.3365, 0.2511, 0.7983], ["O", 0.7178, 0.7403, 0.7123], ["O", 0.764, 0.4897, 0.7525], ["O", 0.6102, 0.7179, 0.6391], ["O", 0.2713, 0.7136, 0.8904], ["Ti", 0.4572, 0.3288, 0.7001], ["O", 0.6912, 0.8295, 0.7957], ["O", 0.7915, 0.4848, 0.5323], ["O", 0.2185, 0.7758, 0.8093], ["O", 0.9235, 0.7478, 0.7585], ["O", 0.8746, 0.3867, 0.449], ["Zr", 0.8674, 0.0803, 0.67], ["O", 0.8713, 0.8896, 0.9913], ["O", 0.2518, 0.1071, 0.7918], ["O", 0.2789, 0.9798, 0.9526], ["Ti", 0.6589, 0.3949, 0.5172], ["O", 0.2689, 0.047, 0.7022], ["O", 0.3314, 0.9276, 0.5421], ["O", 0.079, 0.188, 0.8491], ["O", 0.3534, 0.2327, 0.6619], ["O", 0.1182, 0.3064, 0.6485], ["Ti", 0.9608, 0.8416, 0.8946], ["O", 0.117, 0.8287, 0.6696], ["O", 0.4596, 0.8169, 0.8369], ["O", 0.0524, 0.4384, 0.88], ["Zr", 0.2001, 0.8193, 0.5318], ["Ti", 0.7564, 0.342, 0.6489], ["Ti", 0.0503, 0.7645, 0.8024], ["O", 0.9556, 0.0328, 0.6156], ["Ti", 0.6446, 0.0448, 0.6066], ["O", 0.4988, 0.7066, 0.7483], ["O", 0.3718, 0.3946, 0.9892], ["O", 0.0019, 0.7523, 0.9447], ["Ti", 0.8862, 0.6101, 0.5314], ["O", 0.9706, 0.5078, 0.7217], ["O", 0.9578, 0.1008, 0.7915], ["Zr", 0.6323, 0.4077, 0.7965], ["O", 0.988, 0.5801, 0.5784], ["O", 0.8252, 0.9819, 0.7213], ["O", 0.3718, 0.885, 0.4465], ["O", 0.2875, 0.3094, 0.7381], ["O", 0.3511, 0.188, 0.5578], ["O", 0.3613, 0.2513, 0.8605], ["O", 0.0674, 0.9336, 0.494], ["O", 0.5148, 0.455, 0.7396], ["Ti", 0.1995, 0.2265, 0.5378], ["Ti", 0.9618, 0.5285, 0.8443], ["O", 0.7752, 0.7224, 0.4909], ["O", 0.8297, 0.1675, 0.8718], ["Ti", 0.8375, 0.5955, 0.707], ["Ti", 0.4293, 0.0745, 0.6854], ["Ti", 0.5609, 0.732, 0.8033], ["O", 0.0475, 0.0917, 0.6921], ["O", 0.8214, 0.9096, 0.8981], ["Ti", 0.8782, 0.3613, 0.747], ["O", 0.1955, 0.2277, 0.9204], ["Ti", 0.1707, 0.2279, 0.6939], ["Ti", 0.9807, 0.995, 0.5619], ["O", 0.6025, 0.3582, 0.8662], ["O", 0.8897, 0.3657, 0.6144], ["Zr", 0.3217, 0.5722, 0.6252], ["O", 0.3045, 0.4434, 0.8985], ["O", 0.8271, 0.983, 0.5383], ["O", 0.2374, 0.7076, 0.5868], ["O", 0.4791, 0.0858, 0.4724], ["Ti", 0.1094, 0.0464, 0.8145], ["O", 0.0435, 0.8371, 0.5714], ["O", 0.3636, 0.4672, 0.6788], ["O", 0.607, 0.9051, 0.5744], ["Ti", 0.4514, 0.3466, 0.8977], ["Ti", 0.3979, 0.575, 0.7237], ["Zr", 0.4863, 0.0139, 0.5295], ["O", 0.1187, 0.1099, 0.9881], ["Ti", 0.6672, 0.4976, 0.8906], ["Ti", 0.132, 0.9511, 0.7076], ["O", 0.099, 0.9181, 0.7622], ["Ti", 0.5448, 0.7686, 0.6909], ["O", 0.7472, 0.4801, 0.9402], ["O", 0.5745, 0.3349, 0.6556], ["O", 0.7942, 0.7361, 0.5713], ["Zr", 0.0655, 0.7143, 0.6214], ["O", 0.0582, 0.2996, 0.7315], ["O", 0.2283, 0.5789, 0.9644], ["O", 0.7752, 0.283, 0.7875], ["Ti", 0.8555, 0.0802, 0.9202], ["O", 0.7544, 0.9348, 0.6406], ["O", 0.7083, 0.2625, 0.4856], ["O", 0.5085, 0.9228, 0.694], ["O", 0.4953, 0.2547, 0.9447], ["O", 0.7288, 0.0658, 0.957], ["O", 0.6292, 0.6381, 0.9893], ["Ti", 0.0466, 0.4177, 0.6077], ["O", 0.0986, 0.108, 0.5513], ["Zr", 0.1365, 0.4439, 0.7635]]}, "definitions": "The barrier for holes is the channel's valence edge less the insulator's, and that for electrons is the insulator's conduction edge less the channel's. By our own rule, the glass's valence edge passes over one filled level for every 20 anions, which in oxides usually puts it 0.2 to 0.7 eV under the highest, and with nitrogen can put it further. Its conduction edge passes over up to as many empty levels that are spread over fewer than ten atoms.", "run_times": ["r²SCAN and HSE06 on the channel's crystal in our DFT code (8 atoms): 120 s on 16 vCPUs (Intel Xeon).", "melt, quench and vibrations of the glass with PET-MAD, 6 runs (105 atoms): 916 to 2,461 s each on 4 vCPUs (AMD EPYC, Intel Xeon).", "r²SCAN relaxation of the glass in our DFT code, 6 runs (105 atoms): 199 to 940 s each on 16 vCPUs (AMD EPYC, Intel Xeon).", "levels of the glass in our DFT code, once with HSE06 and twice with dielectric-dependent PBE0, 6 runs (105 atoms): 274 to 733 s each on 16 vCPUs (AMD EPYC, Intel Xeon).", "melt and quench of the insulator on the channel with PET-MAD, 10 runs (224 atoms): 690 to 1,051 s each on 16 vCPUs (AMD EPYC, Intel Xeon).", "r²SCAN relaxation of the stack in our DFT code, 10 runs (224 atoms): 220 to 467 s each on 16 vCPUs (AMD EPYC, Intel Xeon)."]}